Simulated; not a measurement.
{"step": "Ni(CH2CHCH2)(Cp)* → Ni(cyclo[CCHCHCHCH])(CH2CHCH2)* + H*", "covered_by": "CH2CHCH2*, 2 in the cell, or 1.7 a nm²", "abbreviations": {"Cp": "cyclopentadienyl, C5H5"}, "face": "NiSi(111)", "about": "Part of a network of reactions for the thermal atomic layer deposition of NiSi on itself. The slab was cut from the crystal at rev-vdW-DF2's lattice (a = 5.156, b = 3.364, c = 5.600 Å), and is 8.2 Å thick, with its lowest 57% of atoms held and Ni and Si outermost. In rev-vdW-DF2 it had the lowest surface energy, by only 1 to 3%, of 39 endings of 9 low-index faces that aren't polar, each in its smallest cell, at chemical potentials midway between those of the film's equilibria with its two neighbouring solids. In rev-vdW-DF2's tests of this slab with Cl, CO and an adatom, a finer k-mesh than the energies' moved an energy of adsorption by up to 0.01 eV (0.8%), a wider cell (where the site was the same) by 0.009 eV (0.7%), and more held layers by 0.03 eV (2.3%), where the percentages are of those energies' mean size.", "method": "Plane-wave PAW DFT in our DFT code. rev-vdW-DF2 made the structures and vibrations, from starts that learned potentials proposed, and r²SCAN+rVV10, optB88-vdW and RPBE are single points on those structures. optB88-vdW is close kin to rev-vdW-DF2, so their agreement shows little. RPBE has no dispersion, so it binds large fragments too weakly, to the slab and to each other. A star marks what is adsorbed. Energies are electronic, with no zero-point energy unless they say so. PET-MAD ran with D3 dispersion. The slab is Ni42Si48, with its lowest 51 atoms held, in a cell of 1.16 nm² by 27.5 Å, with a dipole correction. Its k-mesh is 2×2 shifted for structures and 3×3 shifted for energies, which are extrapolated from a Gaussian smearing of 0.2 eV. Each energy had a search for lower electronic states. rev-vdW-DF2's also tested for a magnet, and the other methods have spin only where it found one. In a bond or a structure the slab's atoms are marked (s) and the layer's (l), and z is from the slab's highest atom under the layer alone. Atoms count as bonded within 1.22 times the sum of their covalent radii plus 0.1 Å, and hollows of different stacking aren't told apart. Wavenumbers are with the slab held still, so by the reduced mass the stretch of a bond to one of its atoms is too low, by up to about half where that atom is much the lighter. The layer is held still too, so the stretch of a heavy atom's bond to one of its light atoms can be several times too low. The layer's copies are spectators, and whatever the equation names is added to them. Every structure has that same count, which stay whole on the slab but are arranged anew, and its energy is taken against the layer alone, as its own search arranged it, which needn't be the lowest way. What is added can squeeze the spectators into the rest of a small cell, which can cost more than on a wide face at this coverage. Only a metal atom that is added, bare or in a complex, may bond to spectators, and not if one of its ligands is their like. Any other bond to one counts as another species, and so as another step. Whether such a layer would form, or last at a process's temperature, isn't tested here. Each reactant and product is at its lowest found, in a cell of its own with the whole layer. But Ni(CH2CHCH2)(Cp)* was sought by landing the free molecule, so a lower form may lie behind a barrier. A path may pass through such a form, and the values still count from the given one.", "the_layer_alone_in_rev-vdW-DF2": {"copies_by_their_bonds": {"C to 1 Si (×3)": 2}}, "search": "The learned potential PET-MAD began 18 scans and 40 guesses with the bonds half made, tried tops in 64 further arrangements of the spectators, and refined the lowest. Another search began from a low pose of Ni(CH2CHCH2)(Cp)* that DFT had relaxed, and DFT also tried pulling that apart. DFT tried only the lowest few paths, and a lower one may exist. Moves between sites, of the spectators too, are taken to be faster than the step.", "known_errors": ["Against 15 barriers of small molecules on Ru, Rh, Ir and NiAl, derived from measurements (three are those of functionals that match molecular beams, one of them RPBE), the mean absolute error was 0.41 eV (46% of the mean size) in rev-vdW-DF2, 0.50 (55%) in r²SCAN+rVV10, 0.35 (39%) in optB88-vdW and 0.16 (18%) in RPBE. On average rev-vdW-DF2 put the 7 from the gas 0.56 eV (77%) too low, the 5 splittings on the surface 0.29 eV (31%) too low and the 3 recombinations 0.28 eV (22%) too high. In rev-vdW-DF2, 29 differences between them of over 0.2 eV (0.87 on average) were 58% off, and 86% had the right sign. So rev-vdW-DF2 missed our pass mark (0.2 eV and 25%, with differences under 50% off and 85% right in sign). RPBE met it. Trends between faces are barely tested. No measured case had a halogen, a precursor or a large ligand, or was on Mo or a silicide.", "In all 26 whole reactions that were checked against tabulated enthalpies (of metal halides, carbonyls and RuO₄), all four methods put the way from the gaseous precursor to the film too far uphill, by a mean 1.6 to 1.9 eV a molecule (47% to 57% of the mean size). Their spread doesn't show this error, and how it's shared among the steps is unknown.", "That check is of clean faces. Among spectators only two values were checked, water's binding among O on Ru and CO's barrier to burning among O on Rh (with 0.44 of a layer, against the measured 0.5), and the mean absolute error was 0.18 eV (20% of the mean size) in rev-vdW-DF2, 0.33 (37%) in r²SCAN+rVV10, 0.18 (21%) in optB88-vdW and 0.27 (30%) in RPBE. These are too few for a pass.", "A lower arrangement may exist. A fragment that is no step's reactant has seldom had such a start.", "Of 161 random states and tops on covered faces, a search twice as long from another seed found one lower by over 0.1 eV for 29 (18%), by 1.12 eV at most, and only a higher one for 25. It found one for 1 of the 2 that had none.", "In 14 random cases with no spin in the narrower cells, VASP's r²SCAN+rVV10 gave the saddles' heights over their two ends within 0.008 eV of this program's on average (1.0% of their mean size), and 0.04 eV at worst."], "outcome": "The top is a saddle that was converged on DFT's forces, with a negative curvature along its mode. DFT relaxations from its two sides gave the structures before and after it. Those could stop at 0.05 eV/Å, so either may be a shelf and no true minimum.", "top_above_the_reactants_eV": {"covered": {"rev-vdW-DF2": 0.95, "r²SCAN+rVV10": 0.91, "optB88-vdW": 1.05, "RPBE": 1.08, "range": "0.17 eV, 17% of their mean size (0.14 eV without RPBE)"}, "clean": {"r²SCAN+rVV10": 1.18, "optB88-vdW": 1.17, "RPBE": 1.25}}, "top_above_the_free_molecule_eV": {"covered": {"rev-vdW-DF2": -0.91, "r²SCAN+rVV10": -1.12, "optB88-vdW": -0.96, "RPBE": 0.81, "range": "1.93 eV, 203% of their mean size (0.21 eV without RPBE)", "signs": "differ, but only by RPBE's"}, "clean": {"r²SCAN+rVV10": -0.97, "optB88-vdW": -0.87, "RPBE": 0.68}}, "rise_of_the_top_from_the_clean_face_eV": {"r²SCAN+rVV10": -0.15, "optB88-vdW": -0.09, "RPBE": 0.13, "signs": "differ, but only by RPBE's"}, "entrance": "PET-MAD pressed the molecule through the layer onto the slab and lifted it off in several ways, and DFT relaxed only the highest point of the lowest one or two, with the height of its centre held and springs that keep its bonds from stretching far, which can raise it. A point whose layer then moved by over 0.8 Å is passed over, so the easiest way in may be lower. It lay 4.6 Å from the slab, and at -0.27 eV against the free molecule in rev-vdW-DF2. So no clear barrier over the gas was seen, but the potential may hide one further in.", "rates": {"about": "By transition-state theory, at kT/h over the highest in free energy of the top and the two sides, with no tunnelling, diffusion or count of equivalent paths. Where two fragments meet, a constant is per site, and is to be multiplied by both coverages. The adsorbate's atoms vibrate harmonically on a rigid slab, with imaginary modes and those under 50 cm⁻¹ raised to that, which understates the entropy of what is loosely bound. They leave out the layer's own vibrations and the entropy of its arrangements. The products apart have no energy here, so no rise to them is counted.", "°C": [200, 300, 400], "forward": {"rev-vdW-DF2_zero_point_change_to_the_top_eV": -0.19, "rev-vdW-DF2_prefactor_over_the_top_at_300_°C_per_s": "3.2e+12", "log10_rate_constant_per_s": {"rev-vdW-DF2": [4.3, 5.8, 6.9], "r²SCAN+rVV10": [4.8, 6.2, 7.2], "optB88-vdW": [3.3, 4.9, 6.1], "RPBE": [3.0, 4.7, 5.9], "range": [1.8, 1.5, 1.3], "range_without_RPBE": [1.5, 1.3, 1.1]}}, "from_the_gas": {"about": "Of an ideal gas that is trapped at every collision, and then either leaves or takes this step, on 15 sites a nm². It assumes a free way to where the path begins, which may be a ready hole in the layer, so the real chance may be orders of magnitude lower.", "collisions_per_site_and_s_at_10_Pa": [6300.0, 5700.0, 5300.0], "log10_chance_per_collision_if_the_way_in_is_free": {"rev-vdW-DF2": [0.0, 0.0, 0.0], "r²SCAN+rVV10": [0.0, 0.0, 0.0], "optB88-vdW": [0.0, 0.0, 0.0], "RPBE": [-12.5, -11.2, -10.2], "range": [12.5, 11.2, 10.2], "range_without_RPBE": [0.0, 0.0, 0.0]}}}, "in_rev-vdW-DF2": {"apart": {"Ni(CH2CHCH2)(Cp)*": "Ni to 3 Si; C to 1 Si", "H*": "H to 1 Si"}, "along_the_path": {"before": {"eV_against_the_top_on_the_structures_mesh": -0.61, "parting_C12–H13_Å": 1.1, "bonded": "Ni to 1 Ni and 3 Si; C to 1 Si"}, "top": {"eV_against_the_top_on_the_structures_mesh": 0.0, "parting_C12–H13_Å": 1.54, "bonded": "Ni to 2 Ni and 3 Si; C to 1 Si (×2); H to 1 Ni and 1 Si"}, "after": {"eV_against_the_top_on_the_structures_mesh": -0.61, "parting_C12–H13_Å": 2.97, "bonded": "Ni to 2 Ni and 3 Si; C to 1 Si (×2); H to 1 Ni"}}, "at_the_top": {"bonds_to_the_slab_Å": {"Ni1–Si(s)": [2.21, 2.28, 2.56], "Ni1–Ni(s)": [2.57, 2.74], "C7–Si(s)": [1.96], "C12–Si(s)": [2.02], "H13–Ni(s)": [1.68], "H13–Si(s)": [1.86]}, "own_bonds_Å": {"Ni1–C2": 2.12, "Ni1–C5": 2.14, "C2–C5": 1.38, "C5–C7": 1.5, "Ni1–C12": 2.05, "C10–C12": 1.46, "C12–C14": 1.47, "C14–C16": 1.38, "C10–C18": 1.38, "C16–C18": 1.44}, "bader_charge_e": -1.42, "bader_charges_e": {"Ni1": 0.01, "C2": -0.11, "C5": -0.12, "C7": -0.58, "C10": -0.07, "C12": -0.64, "C14": -0.06, "C16": -0.05, "C18": -0.06}, "work_function_eV": {"the_layer_alone": 4.2, "with_it": 4.04}, "wavenumbers_cm-1": "847i 52 73 101 123 150 158 172 196 201 209 248 290 304 350 436 527 556 590 677 686 699 725 731 806 829 851 877 892 915 928 964 972 1022 1039 1051 1055 1102 1122 1154 1239 1260 1362 1367 1374 1398 1482 1502 2933 2996 3010 3036 3093 3102 3112 3123 3130", "to_the_nearest_spectators_Å": ["H15–H(l) 2.36", "H6–H(l) 2.42"], "structure_Å": "Ni1 0.00 0.00 1.16; C2 0.66 -0.21 3.16; H3 -0.09 0.34 3.73; H4 0.78 -1.27 3.41; C5 1.66 0.43 2.45; H6 2.56 -0.12 2.19; C7 1.63 1.88 2.07; H8 2.55 2.42 2.35; H9 0.76 2.40 2.48; C10 -2.13 1.49 2.73; H11 -1.95 2.52 2.45; C12 -1.90 0.34 1.85; H13 -3.08 -0.02 0.93; C14 -2.29 -0.84 2.65; H15 -2.28 -1.86 2.27; C16 -2.71 -0.41 3.89; H17 -3.06 -1.05 4.70; C18 -2.62 1.03 3.94; H19 -2.89 1.64 4.79; Ni(s) 0.15 0.54 -1.52; Si(s) -1.74 0.70 -0.13; Si(s) 0.03 -1.64 -0.32; Ni(s) 2.06 -0.62 -0.25; Si(s) 1.59 1.72 0.11; Ni(s) -3.79 -0.18 -0.58; H(l) -1.20 -3.93 1.99; H(l) 3.76 -2.23 2.27"}}, "notes": ["Ni(CH2CHCH2)(Cp)* is bound differently on the clean face (Ni to 1 Si; C to 1 Si), so the two faces' values are of unlike states.", "The two faces' tops are bound in unlike ways, so their difference includes a change of path."], "run_times": ["a search for a fragment's layers with the learned potential PET-MAD (154 atoms): 4,420 s on 16 vCPUs (AMD EPYC).", "anneals by molecular dynamics, and relaxations with a learned potential, and not DFT (106 atoms): 54 s on one shared H100.", "relaxations with a learned potential, and not DFT (106 atoms): 1 s on one shared H100.", "rev-vdW-DF2 relaxation of a slab in our DFT code, 3 runs (106 atoms): 80 to 127 s each on 16 vCPUs (AMD EPYC, Intel Xeon).", "rev-vdW-DF2 single point on a slab in our DFT code, with a search for lower electronic states, 3 runs (106 to 125 atoms): 76 to 576 s each on 16 vCPUs (AMD EPYC, Intel Xeon).", "a search for a fragment's poses with the learned potential PET-MAD (109 atoms): 1,691 s on 16 vCPUs (AMD EPYC).", "a search for a step's saddles with the learned potential PET-MAD, 3 runs (109 to 125 atoms): 934 to 6,131 s each on 16 vCPUs (AMD EPYC, Intel Xeon).", "a search for a fragment's poses among spectators with the learned potential PET-MAD (125 atoms): 1,838 s on 16 vCPUs (Intel Xeon).", "rev-vdW-DF2 search for a saddle and its ends in our DFT code, with the learned potential PET-MAD choosing the steps, 3 runs (125 atoms): 1,179 to 2,625 s each on 16 vCPUs (AMD EPYC, Intel Xeon).", "r²SCAN+rVV10 single point on a slab in our DFT code, with a search for lower electronic states, 2 runs (106 to 125 atoms): 193 to 255 s each on 16 vCPUs (AMD EPYC, Intel Xeon).", "optB88-vdW single point on a slab in our DFT code, with a search for lower electronic states, 2 runs (106 to 125 atoms): 52 to 227 s each on 16 vCPUs (AMD EPYC, Intel Xeon).", "RPBE single point on a slab in our DFT code, with a search for lower electronic states, 2 runs (106 to 125 atoms): 57 to 72 s each on 16 vCPUs (AMD EPYC).", "rev-vdW-DF2 force constants of an adsorbate by finite differences in our DFT code, 4 runs (125 atoms): 483 to 1,431 s each on 16 vCPUs (AMD EPYC, Intel Xeon)."]}